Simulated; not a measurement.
{"material": "Ag(111) on ZrO₂(101) (tetragonal zirconia structure)", "family": "metal films on oxides and halides", "design": {"metal": "Ag(111)", "substrate": "t-ZrO2(101)"}, "interface": "Ag(111) on ZrO₂(101) (tetragonal zirconia structure)", "metal_structure": "fcc", "model": "A clean film on a clean face, at 0 K. It is strained to a common cell with at least six of its atoms to a layer, and never to a smaller one or a multiple of that, even where the two lattices match, so it usually meets the face at many different sites. The work of adhesion is the work to part them, or twice the metal's surface energy if that is less. The contact angle follows from it by the Young–Dupré equation.", "method": "r²SCAN+rVV10 with PAW at 450 eV, in the DFT code. The learned potential PET-MAD searched for the face's reconstruction and the film's placing, and DFT relaxed the lowest that it found, with the ceramic's lower half held and the film's outer layers rigid. There is no dipole correction. Each material's crystal and surface energy, and an insulator's band edges, were calculated once beforehand, and aren't among this design's timed runs.", "check_against_measurements": {"summary": "The work of adhesion was compared with published wetting, mostly read at second hand (Harding 1970, Ogino 1973, Li 1992, Gladkikh 2015, and others). Nearly all is of liquid drops, whose works were divided by 0.78, the median ratio of the liquids' measured tensions to the calculated surface energies. On 46 pairs, changes were 0.73 J/m² off, against 0.84 for predicting none, but changes of substrate alone were no better than predicting none, and Fe, Co and Ni on silica came out about 1 J/m² too low. So the least change is supported only for a change of metal. A single contact angle, fitted to all pairs, does better, at 0.60. Pairs that reacted in the laboratory were left out, though some are allowed here, such as Ti on MgO. The angle was not scored, and the height and the barrier are unchecked. Three pairs that were found later, on Y₂O₃ and BaTiO₃, were missed by 0.4 to 0.6 J/m², and leave those figures nearly as they are. Only 16 of the listed crystals were compared, so the rest are unchecked, as are films of Sb, Bi and compounds.", "properties": {"work of adhesion": {"bar": "missed, with an error in a change of 0.73 J/m² where at most 0.45 was allowed, and 73% of signs right where 80% were needed", "least_change_taken_as_resolved": "0.8 J/m²"}}, "failed": {"a work of adhesion's change between two substrates": "an error in a change of 0.68 J/m², against a bar of 0.45 and 0.60 for predicting no change"}}, "known_limit": "The work to part is the strained film's, while the metal's surface energy is the unstrained one. The contact angle, the cap on the work of adhesion and any interface energy therefore mix the two, and may be biased where the strain changes the film's area by over 5%, as it does in this cell. The size of that bias wasn't calculated.", "work_of_adhesion_J_per_m2": 0.67, "work_to_part_J_per_m2": 0.67, "work_to_part_before_sides_relax_J_per_m2": 0.71, "work_to_part_by_PET_MAD_J_per_m2": 0.34, "contact_angle_degrees": 117, "metal_surface_energy_J_per_m2": 1.24, "ceramic_surface_energy_mean_of_both_faces_J_per_m2": 1.48, "first_layer_above_highest_ceramic_atom_angstrom": 2.47, "first_layer_to_nearest_ceramic_atom": {"Ag–O": {"least_angstrom": 2.42, "mean_angstrom": 2.96}, "Ag–Zr": {"least_angstrom": 3.45, "mean_angstrom": 3.62}}, "in_the_top_angstrom_of_a_cell_of_the_bare_face": "2 O and 2 Zr", "area_angstrom2": 45.4, "film_principal_strains": [-0.0427, -0.0574], "angle_as_laid_between_film_shortest_in_plane_bond_and_face_shortest_repeat_degrees": 19.4, "k_mesh": [4, 4, 1], "electron_barrier_with_HSE06_edges_eV": 1.56, "ceramic_HSE06_gap_on_its_mesh_eV": 5.71, "barrier_range_over_the_middle_atoms_eV": 0.25, "barrier_definition": "The bulk's HSE06 conduction edge, lined up on the electrostatic potential at the slab's middle atoms, less the slab's r²SCAN+rVV10 Fermi level. The range is the span of those atoms' line-ups. That span is between single sites of a thin, relaxed slab, and isn't the mean's error. In 173 test designs the innermost atoms alone moved the mean by at most about 0.25 eV.", "bulk_HSE06_and_r2SCAN_edges_seconds_on_16_CPUs": 43, "structure_relaxed_by_PET_MAD": {"cell_angstrom": [[0.0, -7.187, 0.0], [6.321, -3.593, 0.0], [0.0, 0.0, 28.546]], "elements": ["O", "O", "O", "O", "Zr", "Zr", "Zr", "Zr", "O", "O", "O", "O", "O", "O", "O", "O", "Zr", "Zr", "Zr", "Zr", "O", "O", "O", "O", "O", "O", "O", "O", "Zr", "Zr", "Zr", "Zr", "O", "O", "O", "O", "Ag", "Ag", "Ag", "Ag", "Ag", "Ag", "Ag", "Ag", "Ag", "Ag", "Ag", "Ag", "Ag", "Ag", "Ag", "Ag", "Ag", "Ag", "Ag", "Ag", "Ag", "Ag", "Ag", "Ag", "Ag", "Ag", "Ag", "Ag"], "positions_angstrom": [[5.3, -5.202, 5.5], [5.3, -8.796, 5.5], [1.806, -7.143, 5.751], [1.806, -3.549, 5.751], [0.832, -5.314, 6.36], [0.832, -1.721, 6.36], [4.074, -7.261, 6.455], [4.074, -3.668, 6.455], [3.239, -5.397, 7.049], [3.239, -8.99, 7.049], [5.955, -7.078, 7.276], [5.955, -3.484, 7.276], [1.065, -5.293, 8.438], [1.065, -1.7, 8.438], [3.822, -7.187, 8.737], [3.822, -3.594, 8.737], [2.968, -5.39, 9.327], [2.968, -1.797, 9.327], [6.129, -7.187, 9.327], [6.129, -3.594, 9.327], [5.259, -5.386, 9.988], [5.257, -8.977, 9.982], [1.69, -7.09, 10.234], [1.693, -3.491, 10.231], [3.128, -5.287, 11.398], [3.133, -8.874, 11.406], [5.865, -7.187, 11.677], [5.858, -3.581, 11.676], [5.007, -5.422, 12.237], [5.008, -9.014, 12.228], [1.895, -7.139, 12.299], [1.885, -3.549, 12.294], [0.973, -5.356, 12.921], [0.968, -1.759, 12.901], [3.773, -7.03, 13.202], [3.755, -3.464, 13.196], [3.469, -10.834, 15.599], [2.556, -8.268, 15.785], [1.638, -12.886, 15.696], [0.75, -10.324, 15.778], [6.169, -11.366, 15.692], [5.277, -15.979, 15.809], [4.365, -13.423, 15.643], [3.156, -12.395, 18.122], [2.26, -9.835, 18.214], [1.344, -7.262, 18.221], [0.45, -11.885, 18.26], [5.858, -12.909, 18.216], [4.952, -10.35, 18.212], [4.057, -14.956, 18.243], [2.846, -13.955, 20.693], [1.944, -11.388, 20.693], [1.04, -8.822, 20.693], [0.137, -6.255, 20.693], [5.556, -14.468, 20.693], [4.652, -11.902, 20.693], [3.75, -9.335, 20.693], [3.448, -10.875, 23.046], [2.545, -8.308, 23.046], [1.642, -12.928, 23.046], [0.739, -10.362, 23.046], [6.158, -11.388, 23.046], [5.254, -16.009, 23.046], [4.352, -13.442, 23.046]]}, "structure_relaxed_by_DFT": {"cell_angstrom": [[0.0, -7.187, 0.0], [6.321, -3.593, 0.0], [0.0, 0.0, 28.546]], "elements": ["O", "O", "O", "O", "Zr", "Zr", "Zr", "Zr", "O", "O", "O", "O", "O", "O", "O", "O", "Zr", "Zr", "Zr", "Zr", "O", "O", "O", "O", "O", "O", "O", "O", "Zr", "Zr", "Zr", "Zr", "O", "O", "O", "O", "Ag", "Ag", "Ag", "Ag", "Ag", "Ag", "Ag", "Ag", "Ag", "Ag", "Ag", "Ag", "Ag", "Ag", "Ag", "Ag", "Ag", "Ag", "Ag", "Ag", "Ag", "Ag", "Ag", "Ag", "Ag", "Ag", "Ag", "Ag"], "positions_angstrom": [[5.3, -5.202, 5.5], [5.3, -8.796, 5.5], [1.806, -7.143, 5.751], [1.806, -3.549, 5.751], [0.832, -5.314, 6.36], [0.832, -1.721, 6.36], [4.074, -7.261, 6.455], [4.074, -3.668, 6.455], [3.239, -5.397, 7.049], [3.239, -8.99, 7.049], [5.955, -7.078, 7.276], [5.955, -3.484, 7.276], [1.065, -5.293, 8.438], [1.065, -1.7, 8.438], [3.822, -7.187, 8.737], [3.822, -3.594, 8.737], [2.968, -5.39, 9.327], [2.968, -1.797, 9.327], [6.129, -7.187, 9.327], [6.129, -3.594, 9.327], [5.258, -5.382, 9.944], [5.253, -8.975, 9.936], [1.698, -7.111, 10.212], [1.699, -3.51, 10.209], [3.141, -5.309, 11.379], [3.147, -8.9, 11.39], [5.846, -7.188, 11.65], [5.84, -3.579, 11.651], [5.009, -5.421, 12.251], [5.008, -9.012, 12.26], [1.9, -7.146, 12.281], [1.892, -3.554, 12.277], [0.982, -5.361, 12.865], [0.965, -1.764, 12.844], [3.76, -7.055, 13.172], [3.747, -3.492, 13.165], [3.474, -10.82, 15.562], [2.56, -8.252, 15.728], [1.641, -12.874, 15.631], [0.75, -10.309, 15.67], [6.175, -11.346, 15.641], [5.282, -15.962, 15.701], [4.373, -13.406, 15.55], [3.16, -12.398, 18.022], [2.259, -9.839, 18.096], [1.346, -7.261, 18.122], [0.451, -11.882, 18.136], [5.857, -12.91, 18.098], [4.957, -10.345, 18.107], [4.061, -14.958, 18.124], [2.814, -13.967, 20.542], [1.911, -11.4, 20.542], [1.008, -8.833, 20.542], [0.105, -6.267, 20.542], [5.523, -14.48, 20.542], [4.62, -11.914, 20.542], [3.717, -9.347, 20.542], [3.416, -10.887, 22.894], [2.513, -8.32, 22.894], [1.61, -12.94, 22.894], [0.707, -10.373, 22.894], [6.125, -11.4, 22.894], [5.222, -16.02, 22.894], [4.319, -13.454, 22.894]]}, "run_times": ["search of a film's placings with PET-MAD (64 atoms): 59 s on 16 vCPUs (AMD EPYC).", "r²SCAN+rVV10 relaxation of a slab, 5 runs (28 to 64 atoms): 32 to 224 s each on 16 vCPUs (AMD EPYC, Intel Xeon).", "r²SCAN+rVV10 levels of a slab (64 atoms): 70 s on 16 vCPUs (Intel Xeon)."]}